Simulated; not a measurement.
{"property": "binding of a point defect to a dislocation", "host": "ZnTe", "host_structure": "zinc-blende", "dislocation": "30° Shockley partial", "burgers_vector": "1/6⟨112⟩, 2.50 Å long", "line": "⟨110⟩", "glide_plane": "{111}", "core": "Te core", "form": "a bonding that the learned potential proposed", "defect": "Zn in place of Te", "series": ["Substitutes for Te, and its vacancy, at the 30° Shockley partial (Te core) in ZnTe, by defect", "Zn in place of Te at the dislocations of ZnTe, by dislocation"], "definition": "The defect's energy in the perfect crystal less that at its best place found at the core, each over the same cell without it, so that a positive value means attraction. The defect is defined by the atoms added and removed, and may take any shape. The main value has the Fermi level at the middle of each method's own gap, and on each side the charge that HSE06 makes stable there, among those found. The cores' own bands keep their filling.", "cell": "A periodic cell of 576 atoms, 17.3 Å long along the line, has two straight dislocations of opposite sign, joined by a ribbon of intrinsic stacking fault. Each lies 21 Å from the nearest other, and the cell was strained to cancel its mean stress, except along the line. The two cores are chemically unlike, and can carry opposite charges, which shifts each one's electrostatic potential. One dislocation takes the defect.", "method": "Plane-wave PAW DFT in our DFT code, at 0 K, with no vibrations or spin–orbit coupling. Every run has a cutoff of 330 eV (the middle of its fade, and below the program's default for many elements), with our DFT code's larger frozen core for Te, and Gaussian smearing of 0.01 eV. r²SCAN relaxed the structures, at its own lattice. The values in HSE06 and a dielectric-dependent r²SCAN hybrid (12.7% exact exchange, which is 1/ε∞ in r²SCAN) are single points on those. Each supercell's energy follows our DFT code's search for lower electronic states, magnetic ones included. The reference is a perfect supercell of 576 atoms with the same length along the line. Forces are under 0.02 eV/Å, at the k-point (¼, ¼, ¼). Charged cells have Kumagai and Oba's correction, with r²SCAN's static permittivity (a mean of 10.5), and the two cells are aligned by the potential at the atoms farthest from the cores. A charge counts only where our own test finds its carriers bound to the defect, and not spread through the cell or along a core. A carrier that only a hybrid's own relaxation would trap is missed.", "search": "At the core the learned potential PET-MAD made 68 relaxations, from unlike sites and from random leaps. At each charge of the main search another learned potential relaxed 48 starts. DFT relaxed 48 structures: the lowest of those and some sites picked for their strain or bonding, and at other charges its own lowest and some with a bond opened, and some for their likeness to the crystal's best. The perfect crystal was searched likewise, with 26 in DFT.", "known_errors": "This kind of calculation missed its small check against measurements. In Si, r²SCAN binds neutral O 44% and neutral B 90% more strongly than measured, and neutral Au 53% more weakly, though measurements average over sites. A weaker check of sites, mostly against images of nitride alloys, passed with 9 of 10: in eight cases in GaN, AlN and diamond (four from one experiment) r²SCAN puts the solute on the observed side of the core, as its size alone would, and in GaN it picks the dislocation that gathers more Al, but not the one that gathers more Mg. Binding energies in other hosts, and the charge levels, are unchecked. In 15 repeats, a cell with 1.8 times the atoms changed r²SCAN's binding by 0.025 eV (3%) on average, and by up to 0.08 eV (20%) for a charged dopant in GaAs. In 5, a longer line changed it by 0.016 eV (1%) on average. In 29 random cases, two searches from different seeds, one twice as wide and neither with exchanges of atoms, gave main values within 0.05 eV in 25. For a vacancy and an interstitial in SiC they differed by 0.6 and 0.7 eV (19 and 66%). In 6 cases the energy at some charge differed by over 0.1 eV, so the other charges and the levels are less sure. On 67 bindings in 14 semiconductors, r²SCAN in VASP differed by 0.024 eV (2%) on average, and at most by 0.18 eV (43%), for Cu in InP. That leaves out five in which VASP ended in another spin state, and those in which it gave no value. In 58 tests of r²SCAN, PBEsol and RPBE on small cells, these settings gave forces within 0.5% of those at 600 eV with the default cores.", "doubts": ["A charged defect's binding here includes the electrostatic potential of a charged line, which depends on the distance to the other core, and in a real crystal on its screening."], "charge": {"at_the_core": 2, "in_the_perfect_crystal": 0}, "binding_energy_eV": {"r²SCAN": 1.78, "HSE06": 2.16, "dielectric-dependent r²SCAN hybrid": 2.0}, "agreement": "All find attraction. They span 0.38 eV, or 19% of their mean size.", "by_charge": {"+3": {"r²SCAN at the core": "2 Zn + 1 Te at 2.54–2.66 Å, 1.0 μB, but not stable while the clean core is neutral, so the core itself may hold these carriers", "r²SCAN in the perfect crystal": "not calculated"}, "+2": {"r²SCAN at the core": "2 Zn + 1 Te at 2.54–2.67 Å, 0.0 μB", "r²SCAN in the perfect crystal": "3 Zn at 2.82–2.83 Å, 0.0 μB", "binding_eV": {"r²SCAN": 2.36, "HSE06": 2.41}}, "+1": {"r²SCAN at the core": "2 Zn + 1 Te at 2.43–2.79 Å, 1.0 μB", "r²SCAN in the perfect crystal": "2 Zn at 2.46 Å, 1.0 μB", "binding_eV": {"r²SCAN": 1.72, "HSE06": 1.77}}, "0": {"r²SCAN at the core": "3 Zn + 1 Te at 2.33–2.90 Å, 0.0 μB", "r²SCAN in the perfect crystal": "4 Zn at 2.52–2.56 Å, 0.0 μB", "binding_eV": {"r²SCAN": 1.36, "HSE06": 1.42}}, "−1": {"r²SCAN at the core": "4 Zn at 2.36–2.50 Å, 1.0 μB, but not stable while the clean core is neutral, so the core itself may hold these carriers", "r²SCAN in the perfect crystal": "4 Zn at 2.42–2.58 Å, 1.0 μB"}, "−2": {"r²SCAN at the core": "4 Zn at 2.30–2.42 Å, 0.0 μB, but not stable while the clean core is neutral, so the core itself may hold these carriers", "r²SCAN in the perfect crystal": "4 Zn at 2.31–2.49 Å, 0.0 μB"}}, "charge_levels": {"about": "Transitions between the charges that count, in eV above the perfect crystal's valence edge, so with no shallow, hydrogen-like ones. HSE06 has only the charges that r²SCAN makes stable, or nearly so, in or near its gap, at the core or in the crystal. The core's are given only within the window in which the clean core stays neutral, as judged by the clean array's bands and by opening or forming a bond to trap two carriers, with like trials of one. Here it's narrowed by a deeper trap, which separate runs found by relaxing a guest's charged form without the guest.", "r²SCAN": {"crystal's_gap": 1.8, "in_the_perfect_crystal": {"+2/+1": 0.52, "+1/0": 0.7, "0/−1": 1.11, "−1/−2": 1.56}, "window": [0.48, 1.64], "at_the_core": {"+2/0": 1.11}, "binding_eV_with_the_Fermi_level_at_the_window's_ends": [2.36, 0.75]}, "HSE06": {"crystal's_gap": 2.24, "in_the_perfect_crystal": {"+2/+1": 0.9, "+1/0": 1.08, "0/−1": 1.49, "−1/−2": 1.93}, "window": [0.8, 2.08], "at_the_core": {"+2/0": 1.49}, "binding_eV_with_the_Fermi_level_at_the_window's_ends": [2.41, 0.68]}}, "by_place": {"about": "r²SCAN's binding at each unlike place that it relaxed, with the charge 0 there and in the perfect crystal. It leaves out 2 where the defect didn't hold that charge or the other dislocation changed, which may be lower.", "columns": ["x from the core's middle (Å)", "y", "the clean site's volume (% over the crystal's)", "nearest atoms", "binding (eV)"], "rows": [[-2.3, -0.6, -0.2, "3 Zn + 1 Te at 2.33–2.90 Å", 1.36], [1.4, -0.6, 9.6, "3 Zn + 1 Te at 2.32–2.78 Å", 1.3], [-0.6, 0.5, 9.6, "1 Zn + 3 Te at 2.32–2.70 Å", 1.3], [1.1, -0.4, 9.6, "3 Zn + 1 Te at 2.38–2.84 Å", 1.25], [-2.2, -0.4, -0.2, "3 Zn at 2.35–2.58 Å", 1.24], [1.8, -0.6, -0.3, "3 Zn + 1 Te at 2.32–2.86 Å", 1.23], [-1.9, -0.3, -0.2, "4 Zn at 2.45–2.64 Å", 0.73], [-1.2, -3.7, -2.6, "3 Zn at 2.34–2.56 Å", 0.28], [-9.5, -11.0, 0.0, "4 Zn at 2.51–2.52 Å", 0.05, "between the dislocations"]]}, "structures_in_r²SCAN": {"about": "Of the main states. Atoms are given in Å from the guest, with z along the line, and at the core y normal to {111}. The crystal's nearest neighbours are 2.65 Å apart. A Löwdin charge depends on its basis, and suits only a comparison of the two places.", "clean_core": {"period_ang": 8.65, "in_8.65_ang_of_line": {"rings_of_3_4_5_or_7_atoms": {"4": 1}, "atoms_without_their_four_usual_neighbours": {"Te bonded to 3 Zn": 2}}, "shortest_and_longest_bonds_ang": {"Zn–Te": [2.56, 2.75]}, "least_and_greatest_bond_angle_deg": [84, 134]}, "at_the_core": {"ang_from_the_core's_middle": 2.6, "side": "the extra half-plane's (compressed)", "clean_site's_Voronoi_volume_percent_over_the_crystal's": -0.2, "clean_site's_neighbours": {"Zn": 4}, "electron's_potential_energy_at_the_clean_site_over_the_far_atoms'_eV": 0.6, "nearest_atoms": "2 Zn + 1 Te at 2.54–2.67 Å", "ang_off_its_site": 1.26, "host_atoms_that_moved_over_0.3_bonds": 1, "Lowdin_charge_e": 0.53, "moment_added_to_the_cell_muB": 0.0, "charge_correction_eV": 0.27, "atoms": ["Zn 0.00 0.00 0.00", "Zn 0.23 -2.10 -1.41", "Zn -1.97 1.25 -1.04", "Te 0.29 0.38 2.63", "Te 1.53 -3.05 0.72", "Te -3.32 0.51 1.13", "Zn 0.31 -2.23 2.95", "Zn 2.66 1.46 2.30", "Te 3.79 0.48 0.11", "Te -2.21 -3.05 -1.21", "Zn 3.10 1.49 -2.21", "Zn -2.02 1.47 3.29", "Zn -3.41 -2.14 0.99", "Te -1.56 3.90 -0.67", "Zn 4.00 -2.17 0.41", "Te -3.21 0.50 -3.22"]}, "in_the_perfect_crystal": {"nearest_atoms": "4 Zn at 2.52–2.56 Å", "ang_off_its_site": 0.23, "host_atoms_that_moved_over_0.3_bonds": 1, "Lowdin_charge_e": 0.44, "moment_added_to_the_cell_muB": 0.0, "relaxation_volume_from_the_cell's_pressure_ang3": -12.2, "atoms": ["Zn 0.00 0.00 0.00", "Zn -0.10 1.28 2.16", "Zn -1.32 0.68 -2.05", "Zn -0.18 -2.52 -0.10", "Zn 2.15 1.18 0.72", "Te 3.49 0.18 -1.69", "Te -1.20 3.42 -1.90", "Te 1.17 -3.27 2.18", "Te -3.44 0.17 2.27", "Te 0.01 0.05 -4.21", "Te 1.24 -3.46 -2.07", "Te -2.60 -3.45 0.15", "Te -3.84 0.05 -1.99", "Te 2.52 3.75 0.27", "Te 0.09 0.14 4.54", "Te -1.17 3.69 2.37", "Te 3.80 0.14 2.49"]}}, "run_times": ["r²SCAN relaxation of the host alone in the dipole's cell, with a search for lower electronic states, in our DFT code (576 atoms): 57 s on one H100.", "a search of a defect's sites and shapes, with the learned potential PET-MAD, 2 runs (576 atoms): 277 to 485 s each on 16 vCPUs (AMD EPYC 9755).", "r²SCAN relaxation of the defect in the dipole's cell, with a search for lower electronic states, in our DFT code, 48 runs (576 atoms): 55 to 856 s each on one H100.", "relaxations with a learned potential, and not DFT, 11 runs (576 atoms): 4 to 15 s each on one shared H100.", "r²SCAN relaxation of the host after the guest has left, in the dipole's cell, with a search for lower electronic states, in our DFT code, 10 runs (576 atoms): 66 to 96 s each on one H100.", "HSE06 single point of the defect in the dipole's cell, with a search for lower electronic states, in our DFT code, 5 runs (576 atoms): 124 to 149 s each on one H100.", "HSE06 single point of the host alone in the dipole's cell, with a search for lower electronic states, in our DFT code (576 atoms): 124 s on one H100.", "r²SCAN relaxation of carriers that the clean core traps, in the dipole's cell, with a search for lower electronic states, in our DFT code, 7 runs (576 atoms): 152 to 400 s each on one H100.", "HSE06 single point of carriers that the clean core traps, in the dipole's cell, with a search for lower electronic states, in our DFT code, 2 runs (576 atoms): 153 to 161 s each on one H100.", "dielectric-dependent r²SCAN hybrid single point of the defect in the dipole's cell, with a search for lower electronic states, in our DFT code (576 atoms): 181 s on one H100.", "dielectric-dependent r²SCAN hybrid single point of the host alone in the dipole's cell, with a search for lower electronic states, in our DFT code (576 atoms): 190 s on one H100.", "r²SCAN relaxation of the host alone in the perfect supercell, with a search for lower electronic states, in our DFT code (576 atoms): 49 s on one H100.", "r²SCAN relaxation of the defect in the perfect supercell, with a search for lower electronic states, in our DFT code, 26 runs (576 atoms): 65 to 182 s each on one H100.", "HSE06 single point of the defect in the perfect supercell, with a search for lower electronic states, in our DFT code, 5 runs (576 atoms): 121 to 136 s each on one H100.", "HSE06 single point of the host alone in the perfect supercell, with a search for lower electronic states, in our DFT code (576 atoms): 127 s on one H100.", "dielectric-dependent r²SCAN hybrid single point of the defect in the perfect supercell, with a search for lower electronic states, in our DFT code (576 atoms): 185 s on one H100.", "dielectric-dependent r²SCAN hybrid single point of the host alone in the perfect supercell, with a search for lower electronic states, in our DFT code (576 atoms): 191 s on one H100."]}